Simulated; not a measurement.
{"material": "amorphous Ca₀.₆Ga₀.₄O₁.₂ on monolayer MoS₂", "family": "amorphous insulators on monolayer channels", "design": {"channel": "MoS2", "host": "Ca", "guest": "Ga", "share": 0.4, "nitrogen": 0}, "what": "one cell of amorphous Ca₀.₆Ga₀.₄O₁.₂", "formula": "Ca33Ga22O66", "method": "Quenched from the melt with the learned potential PET-MAD, which also gave the vibrations, and relaxed with its cell in r²SCAN (our DFT code). The gap with vibrations is from one snapshot, so its difference from the gap at rest is noisy. A gap is at Γ. It passes over one filled level for every 20 anions, and up to as many empty ones that are spread over fewer than ten atoms. The optical permittivity is from r²SCAN in VASP.", "check_against_measurements": {"summary": "This method failed its check, against 20 barriers for holes by photoemission on MoS₂ and WS₂ of one or more layers. A change of insulator was 1.31 eV off (root mean square), where 0.5 was allowed and predicting no change gives 1.28. The values were 1.0 eV off, and the worst, one each of TiO₂ and ZnO, 2.5 eV. Three changes of channel on silica were 0.95 eV off, against 0.57. Six conduction edges by internal photoemission were from 0.4 eV too low to 1.4 eV too high. These figures are from before hydrogen was tethered to the anions in the melt. The channel's gap, which the barrier for electrons subtracts, is unchecked, as are the density, the permittivity and the bonds.", "properties": {}}, "caveats": ["By our own rule, a cell is partly crystallised if its cations' strongest Bragg peak is over half a perfect crystal's. Glassy ones have 0.15 to 0.4 of it, and some lie between.", "The hybrid's gaps of these glasses can miss those of real films by about 2 eV either way. Silica's is 9.9 eV against a measured 8.9 (Afanas'ev and Stesmans, 2000)."], "quench_ps": 14.1, "partly_crystallised": false, "density_g_cm3": 3.675, "optical_permittivity_zz": 3.19, "gap_ev": {"r2scan": 3.324, "hse06": 4.366, "dielectric_dependent_pbe0": 5.69, "dielectric_dependent_pbe0_with_vibrations": 5.399}, "cations": {"Ca": {"anions_around": 5.697, "median_bond_angstrom": 2.36}, "Ga": {"anions_around": 4.091, "median_bond_angstrom": 1.861}}, "largest_force_left_ev_angstrom": 0.052, "structure_from_learned_potential": {"lattice_angstrom": [[12.117, 0.0, 0.0], [0.0, 12.117, 0.0], [0.0, 0.0, 12.117]], "sites_fractional": [["O", 0.2526, 0.4777, 0.4699], ["O", 0.6872, 0.482, 0.135], ["O", 0.0946, 0.4514, 0.7822], ["O", 0.265, 0.7205, 0.7075], ["O", 0.8856, 0.8753, 0.6791], ["O", 0.4766, 0.598, 0.7843], ["O", 0.2557, 0.1465, 0.8145], ["Ga", 0.0009, 0.5495, 0.7126], ["Ga", 0.5693, 0.6432, 0.8964], ["Ga", 0.092, 0.4283, 0.9343], ["O", 0.9398, 0.9221, 0.2363], ["O", 0.0249, 0.6535, 0.6107], ["O", 0.7696, 0.6153, 0.6988], ["O", 0.3284, 0.6645, 0.2734], ["Ca", 0.8137, 0.75, 0.8164], ["O", 0.9862, 0.9037, 0.8826], ["Ca", 0.4447, 0.1399, 0.7416], ["Ca", 0.2545, 0.5394, 0.1429], ["Ga", 0.9747, 0.6448, 0.9778], ["Ga", 0.2847, 0.9658, 0.2029], ["O", 0.5359, 0.2476, 0.8713], ["Ga", 0.2034, 0.1108, 0.6763], ["Ga", 0.548, 0.4622, 0.0741], ["Ca", 0.5875, 0.6985, 0.6557], ["Ca", 0.113, 0.6043, 0.4593], ["Ga", 0.967, 0.2265, 0.054], ["Ca", 0.2147, 0.2223, 0.1434], ["Ga", 0.3502, 0.0254, 0.9941], ["O", 0.6606, 0.4229, 0.5994], ["Ca", 0.3083, 0.3239, 0.5662], ["Ca", 0.7894, 0.4547, 0.9744], ["Ca", 0.0398, 0.9075, 0.0743], ["Ga", 0.1829, 0.4034, 0.3537], ["O", 0.2944, 0.1074, 0.2542], ["Ga", 0.7306, 0.7408, 0.0847], ["Ga", 0.0392, 0.8844, 0.3464], ["Ca", 0.4997, 0.9525, 0.4627], ["O", 0.7654, 0.1259, 0.2378], ["O", 0.6933, 0.7448, 0.4955], ["O", 0.0574, 0.006, 0.4316], ["Ga", 0.065, 0.2583, 0.4859], ["O", 0.5906, 0.1995, 0.6429], ["Ca", 0.7715, 0.8607, 0.3158], ["O", 0.8388, 0.302, 0.0726], ["O", 0.3677, 0.1766, 0.0279], ["Ca", 0.8632, 0.7295, 0.5544], ["Ga", 0.7737, 0.4652, 0.6927], ["O", 0.1127, 0.2271, 0.6299], ["O", 0.8201, 0.6665, 0.986], ["Ca", 0.9799, 0.6725, 0.2322], ["Ca", 0.0948, 0.0676, 0.888], ["O", 0.3291, 0.1069, 0.5889], ["Ca", 0.944, 0.1068, 0.2977], ["Ca", 0.9769, 0.2923, 0.7487], ["O", 0.2281, 0.754, 0.4791], ["O", 0.5467, 0.0946, 0.3488], ["O", 0.5814, 0.5918, 0.3166], ["O", 0.9048, 0.1185, 0.7436], ["Ca", 0.2371, 0.0616, 0.4273], ["O", 0.4597, 0.6543, 0.5049], ["O", 0.9874, 0.6543, 0.8278], ["Ca", 0.7146, 0.3064, 0.2124], ["Ca", 0.78, 0.0516, 0.0621], ["O", 0.0652, 0.2746, 0.9399], ["O", 0.7853, 0.3621, 0.8059], ["O", 0.6047, 0.4942, 0.9318], ["Ga", 0.2769, 0.7853, 0.341], ["Ca", 0.9735, 0.4118, 0.2197], ["Ca", 0.5418, 0.4111, 0.7692], ["Ga", 0.8793, 0.9782, 0.8016], ["O", 0.5873, 0.7172, 0.0321], ["O", 0.7714, 0.0052, 0.4417], ["O", 0.9787, 0.7548, 0.3976], ["O", 0.9281, 0.2006, 0.4675], ["Ga", 0.3452, 0.7352, 0.5753], ["O", 0.5677, 0.8319, 0.3198], ["O", 0.3511, 0.9185, 0.3492], ["Ca", 0.296, 0.5493, 0.7866], ["O", 0.9605, 0.0802, 0.0271], ["Ca", 0.7139, 0.1836, 0.7877], ["O", 0.6311, 0.7652, 0.8239], ["O", 0.2002, 0.2481, 0.4165], ["Ga", 0.5206, 0.2054, 0.0154], ["O", 0.694, 0.2677, 0.4145], ["O", 0.7863, 0.6897, 0.2207], ["O", 0.4006, 0.9243, 0.1086], ["Ga", 0.7184, 0.5585, 0.2614], ["O", 0.9162, 0.4401, 0.6369], ["Ca", 0.4775, 0.7126, 0.1786], ["O", 0.0372, 0.2418, 0.1909], ["O", 0.1518, 0.9725, 0.711], ["Ca", 0.4279, 0.2403, 0.298], ["O", 0.2046, 0.0094, 0.0452], ["Ca", 0.0711, 0.8039, 0.7256], ["O", 0.4423, 0.8511, 0.6094], ["O", 0.4265, 0.9836, 0.8703], ["O", 0.5936, 0.0798, 0.0466], ["O", 0.7446, 0.0024, 0.8685], ["O", 0.053, 0.7227, 0.0738], ["O", 0.0357, 0.3944, 0.4177], ["O", 0.9829, 0.4941, 0.0189], ["O", 0.5393, 0.3128, 0.1248], ["Ca", 0.3079, 0.301, 0.8909], ["Ca", 0.9147, 0.0368, 0.562], ["Ca", 0.592, 0.9127, 0.9355], ["Ca", 0.3263, 0.8956, 0.7436], ["O", 0.2862, 0.3747, 0.2424], ["Ca", 0.4129, 0.5152, 0.3817], ["O", 0.4649, 0.3388, 0.456], ["O", 0.8218, 0.4634, 0.3131], ["Ga", 0.697, 0.1183, 0.3759], ["O", 0.7118, 0.8874, 0.1155], ["O", 0.1679, 0.8635, 0.252], ["Ga", 0.5936, 0.2998, 0.5285], ["Ga", 0.5753, 0.7107, 0.4127], ["Ca", 0.5554, 0.9815, 0.1996], ["O", 0.434, 0.547, 0.1069], ["O", 0.3642, 0.3778, 0.7357], ["Ca", 0.8458, 0.3718, 0.47], ["O", 0.1049, 0.5335, 0.268], ["O", 0.2345, 0.4582, 0.9681]]}, "structure_after_r2scan": {"lattice_angstrom": [[12.089, 0.178, -0.079], [0.178, 11.979, -0.012], [-0.079, -0.012, 12.21]], "sites_fractional": [["O", 0.2541, 0.484, 0.4918], ["O", 0.6842, 0.479, 0.1286], ["O", 0.1097, 0.4526, 0.799], ["O", 0.2742, 0.7317, 0.6914], ["O", 0.8888, 0.8752, 0.6806], ["O", 0.48, 0.5927, 0.769], ["O", 0.2466, 0.1621, 0.8217], ["Ga", 0.0101, 0.5475, 0.722], ["Ga", 0.5633, 0.6416, 0.8896], ["Ga", 0.0822, 0.4096, 0.9435], ["O", 0.9446, 0.903, 0.2374], ["O", 0.0358, 0.6529, 0.6217], ["O", 0.7693, 0.6244, 0.6962], ["O", 0.3324, 0.6638, 0.2738], ["Ca", 0.8083, 0.7554, 0.8195], ["O", 0.9907, 0.9098, 0.8851], ["Ca", 0.442, 0.1539, 0.7459], ["Ca", 0.2474, 0.542, 0.1504], ["Ga", 0.9705, 0.6361, 0.9806], ["Ga", 0.2859, 0.9746, 0.1964], ["O", 0.5331, 0.2511, 0.8809], ["Ga", 0.1974, 0.1168, 0.6854], ["Ga", 0.5422, 0.4637, 0.0711], ["Ca", 0.5898, 0.6993, 0.6505], ["Ca", 0.1199, 0.6243, 0.4665], ["Ga", 0.951, 0.2238, 0.0512], ["Ca", 0.2149, 0.2478, 0.1447], ["Ga", 0.3511, 0.0275, 0.9922], ["O", 0.6737, 0.4317, 0.5826], ["Ca", 0.316, 0.3112, 0.5634], ["Ca", 0.7816, 0.4458, 0.9705], ["Ca", 0.048, 0.8989, 0.0748], ["Ga", 0.1837, 0.4114, 0.3721], ["O", 0.2899, 0.1155, 0.2528], ["Ga", 0.7266, 0.7352, 0.0866], ["Ga", 0.047, 0.8841, 0.3518], ["Ca", 0.5324, 0.9455, 0.4579], ["O", 0.7733, 0.1185, 0.2427], ["O", 0.696, 0.7407, 0.4897], ["O", 0.063, 0.0113, 0.4277], ["Ga", 0.062, 0.253, 0.4818], ["O", 0.5901, 0.2204, 0.6553], ["Ca", 0.773, 0.8556, 0.3157], ["O", 0.8054, 0.2679, 0.0439], ["O", 0.3663, 0.178, 0.0311], ["Ca", 0.8664, 0.729, 0.561], ["Ga", 0.7757, 0.4734, 0.6879], ["O", 0.0978, 0.2218, 0.6277], ["O", 0.8176, 0.6675, 0.9858], ["Ca", 0.9822, 0.689, 0.2348], ["Ca", 0.0968, 0.0711, 0.8992], ["O", 0.3238, 0.1089, 0.6003], ["Ca", 0.9567, 0.1049, 0.2785], ["Ca", 0.9693, 0.2883, 0.7466], ["O", 0.232, 0.775, 0.4697], ["O", 0.5498, 0.0945, 0.3443], ["O", 0.5794, 0.581, 0.3121], ["O", 0.8906, 0.1197, 0.7368], ["Ca", 0.2472, 0.0588, 0.4287], ["O", 0.4622, 0.6582, 0.499], ["O", 0.9822, 0.6533, 0.8326], ["Ca", 0.715, 0.2996, 0.2068], ["Ca", 0.7799, 0.0479, 0.0634], ["O", 0.0291, 0.2646, 0.9262], ["O", 0.7723, 0.3684, 0.7985], ["O", 0.5976, 0.4922, 0.9296], ["Ga", 0.2872, 0.7933, 0.3333], ["Ca", 0.9801, 0.4254, 0.2306], ["Ca", 0.5516, 0.4038, 0.7671], ["Ga", 0.8811, 0.9796, 0.7995], ["O", 0.5848, 0.7145, 0.0279], ["O", 0.752, 0.9944, 0.4515], ["O", 0.9826, 0.7589, 0.4085], ["O", 0.926, 0.1977, 0.4527], ["Ga", 0.3525, 0.7525, 0.5625], ["O", 0.5746, 0.8226, 0.3113], ["O", 0.3653, 0.9228, 0.3397], ["Ca", 0.3061, 0.5468, 0.7203], ["O", 0.9661, 0.0725, 0.0559], ["Ca", 0.7131, 0.1854, 0.8026], ["O", 0.6224, 0.7653, 0.8215], ["O", 0.2015, 0.2489, 0.422], ["Ga", 0.5186, 0.2056, 0.0224], ["O", 0.6944, 0.2645, 0.4172], ["O", 0.7885, 0.6802, 0.2209], ["O", 0.402, 0.9216, 0.1043], ["Ga", 0.7171, 0.5504, 0.2565], ["O", 0.9219, 0.4442, 0.6445], ["Ca", 0.471, 0.7139, 0.1691], ["O", 0.028, 0.2569, 0.1801], ["O", 0.1536, 0.9768, 0.7227], ["Ca", 0.431, 0.2422, 0.2969], ["O", 0.2077, 0.0067, 0.0446], ["Ca", 0.0741, 0.8073, 0.7349], ["O", 0.4514, 0.8619, 0.6002], ["O", 0.4268, 0.9905, 0.868], ["O", 0.5929, 0.0771, 0.0509], ["O", 0.7481, 0.9942, 0.8723], ["O", 0.0596, 0.7078, 0.0732], ["O", 0.0346, 0.3956, 0.421], ["O", 0.9705, 0.4838, 0.0209], ["O", 0.5333, 0.3154, 0.1304], ["Ca", 0.316, 0.3123, 0.8956], ["Ca", 0.9094, 0.0389, 0.5563], ["Ca", 0.5909, 0.9125, 0.9373], ["Ca", 0.3335, 0.9065, 0.7344], ["O", 0.2913, 0.3883, 0.2649], ["Ca", 0.4104, 0.5132, 0.384], ["O", 0.4665, 0.3384, 0.4573], ["O", 0.8161, 0.4456, 0.306], ["Ga", 0.7002, 0.1165, 0.3752], ["O", 0.7104, 0.8833, 0.118], ["O", 0.1722, 0.87, 0.2491], ["Ga", 0.5984, 0.3054, 0.5296], ["Ga", 0.5797, 0.7018, 0.4056], ["Ca", 0.5523, 0.9768, 0.1994], ["O", 0.4219, 0.5501, 0.0897], ["O", 0.3721, 0.3672, 0.7298], ["Ca", 0.8421, 0.3722, 0.4697], ["O", 0.1069, 0.5466, 0.2844], ["O", 0.2085, 0.3998, 0.0228]]}, "run_times": ["r²SCAN and HSE06 on the channel in our DFT code, 2 runs (3 to 12 atoms): 8 to 30 s each on 16 vCPUs (AMD EPYC, Intel Xeon).", "melt, quench and vibrations of the glass with PET-MAD, 6 runs (121 atoms): 2,902 to 3,726 s each on 4 vCPUs (AMD EPYC).", "r²SCAN relaxation of the glass in our DFT code, 6 runs (121 atoms): 150 to 550 s each on 16 vCPUs (AMD EPYC, Intel Xeon).", "levels of the glass in our DFT code, once with HSE06 and twice with dielectric-dependent PBE0, 6 runs (121 atoms): 398 to 678 s each on 16 vCPUs (AMD EPYC, Intel Xeon).", "melt and quench of the film with PET-MAD, 16 runs (144 atoms): 1,840 to 4,546 s each on 4 vCPUs (AMD EPYC).", "relaxation of the sheet on the film with PET-MAD and D3, 16 runs (180 atoms): 439 to 1,030 s each on 4 vCPUs (AMD EPYC).", "r²SCAN+rVV10 relaxation of the stack in our DFT code, 16 runs (180 atoms): 79 to 200 s each on 16 vCPUs (AMD EPYC, Intel Xeon)."]}